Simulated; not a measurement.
{"material": "amorphous Hf₅₅Ta₃₄Y₁₁ oxide", "family": "amorphous high-κ oxides", "design": {"base": "Hf", "second": "Ta", "second_percent": 34, "third": "Y", "third_percent": 11, "fourth": null, "fourth_percent": 0, "nitrogen": 0}, "nominal_atomic_percent": {"Hf": 17.66, "O": 67.9, "Ta": 10.91, "Y": 3.53}, "method": "The learned potential PET-MAD-S 1.6 cooled 6 melts of about 98 atoms (starting temperature 4300 to 4500 K) at 95 to 99 K/ps, with its pressure corrected to DFT's, to 45% of their starting temperature, and then to 300 K in a few ps. r²SCAN+rVV10 then relaxed each glass's atoms and volume at 0 K. Springs kept the hot anions from pairing. So fast a quench leaves more disorder than a real glass has, and the composition may really crystallise or unmix. VASP then calculated the cells in r²SCAN+rVV10 at one k-point, without spin. A learned potential proposes how the ions follow a strain or a field, and directions in which it slides are pinned. That can leave one cell's modulus a fifth too high. The moduli are Voigt's averages, an upper bound. Neighbours are counted within 1.32 times the cation's usual distance to its three nearest anions, and their means are over the cations. The mean bond length averages each kind of bond's median. The formation energy is from the elements' crystals and molecules, with no correction. The electrons' responses are plain r²SCAN's. The spectrum is of independent electrons on a finer mesh, with the empty bands raised by HSE06's shift. Tauc's line is fitted where α is 30,000 to 200,000 per cm, and no gap is given where it ends well below the cells' lowest transitions. The index is at 633 nm, from ε∞ in a finite field, with that spectrum's dispersion.", "check_against_measurements": {"summary": "Against measurements on dense films and bulk glasses of oxides and oxynitrides, this method's mean error, and its root-mean-square error in a change, were: density 1% low and 5% (45 cases); Young's modulus 18% low and 21% (29 cases); index 1% high and 3% (34 cases); dielectric constant κ 3% low and 37% (76 cases); Tauc gap 13% low and 23% (31 cases, and 1 with no value). Over amorphous materials of all sorts, they were 1% high and 2% for 50 bond lengths, and 1% high and 13% for 53 coordination numbers. No formation energy or thermal conductivity was compared.", "properties": {"density": {"bar": "met", "least_change_taken_as_resolved": "12%"}, "Young's modulus": {"bar": "missed, with an error in a change of 21% (23% among films), against a bar of 11% and 64% for predicting no change", "least_change_taken_as_resolved": "26%"}, "refractive index": {"bar": "missed, with an error in a change of 4.1% among films, against a bar of 3.5% and 19% for predicting no change", "least_change_taken_as_resolved": "7%"}, "dielectric constant κ": {"bar": "missed, with an error in a change of 37% (45% among films), against a bar of 15% and 90% for predicting no change", "least_change_taken_as_resolved": "57%"}, "Tauc gap": {"bar": "missed, with an error in a change of 23%, against a bar of 9% and 39% for predicting no change", "least_change_taken_as_resolved": "26%"}, "mean bond length": {"bar": "missed, with an error in a change of 2.7% among films, against a bar of 2% and 22% for predicting no change", "least_change_taken_as_resolved": "4%"}, "mean coordination number": {"bar": "missed, with an error in a change of 13% (15% among films), against a bar of 10% and 69% for predicting no change", "least_change_taken_as_resolved": "17%"}}}, "density_g_per_cm3": {"mean": 8.618, "standard_error": 0.05, "cells": 6}, "youngs_modulus_gpa": {"mean": 138.352, "standard_error": 6.355, "cells": 6}, "refractive_index": {"mean": 2.105, "standard_error": 0.009, "cells": 4}, "static_dielectric_constant": {"mean": 19.225, "standard_error": 0.805, "cells": 4}, "tauc_gap_ev": {"mean": 4.934, "standard_error": 0.069, "cells": 4}, "mean_coordination": {"mean": 6.309, "standard_error": 0.057, "cells": 6}, "mean_bond_length_angstrom": {"mean": 2.092, "standard_error": 0.004, "cells": 6}, "formation_energy_ev_per_atom": {"mean": -3.499, "standard_error": 0.01, "cells": 6}, "neighbours": {"Hf": {"O": {"number": 6.356, "median_distance_angstrom": 2.104}}, "O": {"Hf": {"number": 1.661, "median_distance_angstrom": 2.104}, "Ta": {"number": 0.98, "median_distance_angstrom": 1.998}, "Y": {"number": 0.339, "median_distance_angstrom": 2.305}}, "Ta": {"O": {"number": 6.094, "median_distance_angstrom": 1.998}}, "Y": {"O": {"number": 6.75, "median_distance_angstrom": 2.305}}}, "spectrum": {"note": "Near and below the gap it includes the defect states that so fast a quench leaves.", "photon_energy_ev": [3.9, 4.4, 4.9, 5.4, 5.9, 6.4, 6.9, 7.4, 7.9], "epsilon_2": [0.0, 0.0, 0.045, 0.364, 1.361, 2.829, 4.043, 4.8, 5.1]}, "notes_on_the_results": {"remarks": ["HSE06's highest filled and lowest empty levels at Γ, which may be a defect's, lie 4.77, 4.86, 4.67, 4.65 eV apart in the cells. It puts the six levels on each side of the gap 1.09 eV further apart, on average, than r²SCAN does.", "Tauc's line is fitted to the cells' mean r²SCAN spectrum of independent electrons, raised by that much, where α is 30,000 to 200,000 cm⁻¹. α first reaches 10,000 cm⁻¹ at 5.10 eV and 100,000 cm⁻¹ at 5.75 eV.", "The cells' own indices are 2.102, 2.122, 2.081, 2.116, and those cells' mean density is 8.602 g/cm³."]}, "run_times": ["melt and quench on the learned potential PET-MAD-S 1.6, 6 runs (96 to 100 atoms): 3,642 to 4,443 s each on 4 vCPUs (Intel Xeon).", "r²SCAN+rVV10 relaxation in VASP, 6 runs (96 to 100 atoms): 297 to 1,042 s each on 16 vCPUs (AMD EPYC, Intel Xeon).", "r²SCAN response to a field in VASP, 4 runs (96 to 100 atoms): 1,102 to 2,541 s each on 16 vCPUs (AMD EPYC, Intel Xeon).", "r²SCAN+rVV10 force constants in VASP, 4 runs (96 to 100 atoms): 473 to 845 s each on 16 vCPUs (AMD EPYC).", "r²SCAN+rVV10 elastic constants in VASP, 6 runs (96 to 100 atoms): 691 to 1,638 s each on 16 vCPUs (AMD EPYC, Intel Xeon).", "HSE06 levels in VASP, 4 runs (96 to 100 atoms): 211 to 488 s each on 16 vCPUs (AMD EPYC, Intel Xeon).", "r²SCAN optical spectrum in VASP, 4 runs (96 to 100 atoms): 559 to 860 s each on 16 vCPUs (AMD EPYC, Intel Xeon)."]}